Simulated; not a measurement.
{"formula": "Ba3GaSe4Cl", "space_group": "Pnma", "property": "electric field gradients and quadrupole couplings", "method": {"name": "r²SCAN+rVV10", "program": "dft", "known_error": "In our tests on 74 crystals, 83 quadrupole couplings of various elements lay typically 10% from the measured ones, and within 25% four times in five, though small ones can be far off."}, "notes": ["The gradients are for atoms at rest. Vzz is the tensor's principal value of largest size. A coupling is the size of eQVzz/h, for the isotope's tabulated quadrupole moment Q (Stone, IAEA, INDC(NDS)-0833, 2021). A site's number counts its element's sites in the structure's order.", "The remaining notes are on the crystal's structure and ground state.", "The gap in r²SCAN+rVV10 is typically 20 to 30% too narrow, by our tests."], "caution": "Some of these results are doubtful; see the notes after them.", "structure": {"cell": {"a": 12.721, "b": 9.872, "c": 8.709}, "sites": [["Ba", "4c", 0.0081, 0.25, 0.0824], ["Ba", "8d", 0.1699, 0.0191, 0.5771], ["Ga", "4c", 0.3902, 0.25, 0.8126], ["Se", "4c", 0.2055, 0.25, 0.8622], ["Se", "4c", 0.4935, 0.25, 0.0409], ["Se", "8d", 0.0763, 0.5428, 0.1876], ["Cl", "4c", 0.2697, 0.25, 0.3387]], "relaxed_in": "r²SCAN+rVV10", "starting_structure": "a measured one from the Crystallography Open Database"}, "values": {"sites": {"Ba1": {"Vzz_1e21_V_per_m2": 3.1, "asymmetry": 0.29, "isotope": "137Ba", "quadrupole_coupling_size_MHz": 17.7, "highest_NQR_line_MHz": 8.97}, "Ba2": {"Vzz_1e21_V_per_m2": 5.86, "asymmetry": 0.55, "isotope": "137Ba", "quadrupole_coupling_size_MHz": 33.5, "highest_NQR_line_MHz": 17.5}, "Ga": {"Vzz_1e21_V_per_m2": -2.21, "asymmetry": 0.42, "isotope": "69Ga", "quadrupole_coupling_size_MHz": 9.12, "highest_NQR_line_MHz": 4.69}, "Se1": {"Vzz_1e21_V_per_m2": 15.0, "asymmetry": 0.01}, "Se2": {"Vzz_1e21_V_per_m2": 17.5, "asymmetry": 0.03}, "Se3": {"Vzz_1e21_V_per_m2": 18.1, "asymmetry": 0.1}, "Cl": {"Vzz_1e21_V_per_m2": -2.46, "asymmetry": 0.85, "Vzz_axis": "towards a neighbouring Ba", "isotope": "35Cl", "quadrupole_coupling_size_MHz": 4.85, "highest_NQR_line_MHz": 2.7}}}, "ground_state": {"method": "r²SCAN+rVV10", "program": "dft", "energy_above_hull_meV_per_atom": 0, "magnetic_order": "none"}, "notes_on_the_results": {"notes": ["By Löwdin's projections, Cl's p orbital along the axis of Vzz holds 1.85 electrons, and the two across it 1.83 each on average. These counts move charge from anions to cations, so they compare only between sites with like neighbours, and to about 0.03 electron. In our tests an imbalance of under 0.2 electron followed the gradient poorly.", "Where the asymmetry is near 1, Vzz's sign and axis say little."]}, "run_times": {"this_property": ["r²SCAN+rVV10 single point with electric field gradients (36 atoms, 36 k-points): 29 s on 16 vCPUs (AMD EPYC).", "r²SCAN+rVV10 single point (36 atoms, 36 k-points): 56 s on 16 vCPUs (AMD EPYC).", "Together these used 23 vCPU-minutes."]}}